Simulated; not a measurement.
{"series": "Metals at charge +6 in amorphous Nb₂O₅", "what_changes": "the metal", "about": "These values are gathered from the members' own records, and the series may have further members that aren't given here. A pair of members is compared in the methods that have both. The methods disagree on it if two put it in opposite orders, each by more than any stated margin, and it's otherwise too close to tell if one is within that margin. Signs are counted likewise. A percentage is null where the mean size is within the margin. Agreement between methods doesn't show that they're right.", "quantities": [{"quantity": "the barrier to moving 10 Å from the lowest site, in eV", "methods_and_checks": ["Plane-wave PAW DFT, at Γ, as means over one to four periodic amorphous cells. The cells were quenched by a learned potential, or built by bond switching with an assumed chemistry and annealed by one, and then relaxed by DFT. r²SCAN found the structures. The other methods are single points at its lowest sites and its one or two highest tops, and may themselves prefer others. DD-PBE0 is PBE0 with 1/ε∞ of exact exchange. The guest is one added atom, and a charge is the whole cell's. The barriers missed their check, as singly charged ions' barriers in SiO₂ and As₂Se₃ were about a quarter too low, and most other films and charges are unchecked. Cells scatter by about 20%, and barriers over 2.8 eV are usually too high, as lower chains are missed."], "members": [{"member": "Mo", "note": "r²SCAN's cells give 4.07 and 5.04. Some have doubts on their state or path.", "r²SCAN": 4.55, "r²SCAN+rVV10": 4.53, "PBEsol": 4.13, "HSE06": 4.76, "DD-PBE0": 4.72}, {"member": "W", "note": "r²SCAN's cells give 3.80 and 4.31. Some have doubts on their state or path.", "r²SCAN": 4.06, "r²SCAN+rVV10": 4.04, "PBEsol": 3.72, "HSE06": 4.19, "DD-PBE0": 4.14}, {"member": "Re", "note": "r²SCAN's cells give 4.16 and 4.31. Some have doubts on their state or path.", "r²SCAN": 4.23, "r²SCAN+rVV10": 4.19, "PBEsol": 3.89, "HSE06": 4.52, "DD-PBE0": 4.44}], "agreement": {"margin": 0.15, "all methods": {"on_each_member's_sign": {"agree": 3, "disagree": 0}, "on_each_pair's_order": {"agree": 2, "disagree": 0, "too_close_to_tell": 1}}, "r²SCAN+rVV10 against r²SCAN": {"on_each_member's_sign": {"agree": 3, "disagree": 0}, "on_each_pair's_order": {"agree": 2, "disagree": 0, "too_close_to_tell": 1}, "mean_difference": -0.0267, "mean_absolute_difference_as_percent_of_the_mean_size": 0.6, "mean_absolute_difference_in_changes_between_members_as_percent_of_their_mean_size": 4.1}, "PBEsol against r²SCAN": {"on_each_member's_sign": {"agree": 3, "disagree": 0}, "on_each_pair's_order": {"agree": 3, "disagree": 0}, "mean_difference": -0.367, "mean_absolute_difference_as_percent_of_the_mean_size": 8.6, "mean_absolute_difference_in_changes_between_members_as_percent_of_their_mean_size": 16.3}, "HSE06 against r²SCAN": {"on_each_member's_sign": {"agree": 3, "disagree": 0}, "on_each_pair's_order": {"agree": 3, "disagree": 0}, "mean_difference": 0.21, "mean_absolute_difference_as_percent_of_the_mean_size": 4.9, "mean_absolute_difference_in_changes_between_members_as_percent_of_their_mean_size": 32.7}, "DD-PBE0 against r²SCAN": {"on_each_member's_sign": {"agree": 3, "disagree": 0}, "on_each_pair's_order": {"agree": 3, "disagree": 0}, "mean_difference": 0.153, "mean_absolute_difference_as_percent_of_the_mean_size": 3.6, "mean_absolute_difference_in_changes_between_members_as_percent_of_their_mean_size": 26.5}}}]}